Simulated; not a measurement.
{"formula": "C6H6N2O8U", "space_group": "Pc", "property": "band gap", "method": {"name": "HSE06, without phonons or spin–orbit coupling, but for the values that name the coupling", "program": "dft"}, "notes": ["The change that spin–orbit coupling makes to the gap is from HSE06 made self-consistent with it.", "Coordinates of k are in the reciprocal axes of the conventional cell."], "values": {"band_gap_eV": 4.03, "gap_type": "direct", "valence_top_at": "Γ", "conduction_bottom_at": "Γ", "least_direct_gap_eV": 4.03, "band_gap_with_spin_orbit_eV": 3.85, "least_direct_gap_with_spin_orbit_eV": 3.85}, "structure": {"cell": {"a": 5.319, "b": 6.225, "c": 14.466, "beta": 99.02}, "sites": [["U", "2a", -0.0072, 0.1988, -0.0005], ["C", "2a", 0.0677, 0.3045, 0.7827], ["C", "2a", 0.2048, 0.0953, 0.7915], ["C", "2a", 0.3156, 0.2068, 0.3775], ["C", "2a", 0.3531, 0.03, 0.7255], ["C", "2a", 0.3682, 0.1529, 0.6362], ["C", "2a", 0.4705, 0.2688, 0.3129], ["O", "2a", 0.0914, 0.4183, 0.7144], ["O", "2a", 0.1843, 0.1156, 0.5686], ["O", "2a", 0.2867, 0.3362, 0.0294], ["O", "2a", 0.5549, 0.2661, 0.6334], ["O", "2a", 0.7014, 0.0598, 0.9692], ["O", "2a", 0.8161, 0.4405, 0.5113], ["O", "2a", 0.8933, 0.231, 0.1522], ["O", "2a", 0.9436, 0.351, 0.8484], ["N", "2a", 0.1886, 0.0219, 0.3678], ["N", "2a", 0.4916, 0.1491, 0.2383], ["H", "2a", 0.3037, 0.3021, 0.4392], ["H", "2a", 0.5853, 0.4136, 0.3231], ["H", "2a", 0.6852, 0.4015, 0.55], ["H", "2a", 0.7295, 0.1981, 0.1754], ["H", "2a", 0.9512, 0.3361, 0.531], ["H", "2a", 0.9616, 0.3675, 0.1844]], "relaxed_in": "r²SCAN+rVV10", "starting_structure": "a measured one from the Crystallography Open Database"}, "ground_state": {"method": "r²SCAN+rVV10", "program": "dft", "energy_above_hull_meV_per_atom": 168, "band_gap_eV": 2.35, "band_gap_with_spin_orbit_eV": 2.14, "magnetic_order": "none"}, "notes_on_the_results": {"notes": ["The conduction bands are as low at the zone-boundary point k = (0, 0.5, 0), to within 0.01 eV.", "A uranyl group also absorbs light from about 2.5 eV (Skrodzki et al., 2018, Sci. Rep. 8, 11629), by an excitation within the group, which a band gap leaves out."]}, "run_times": {"this_property": ["HSE06 single point with band energies, 2 runs (46 atoms): 2.2 min (8 k-points, bands at 2 k-points) and 6.6 min (24 k-points, bands at 1 k-point) on 16 vCPUs (Intel Xeon).", "HSE06+SOC single point with band energies (46 atoms, 8 k-points, bands at 2 k-points): 19 min on 32 vCPUs (AMD EPYC).", "Together these used 13 vCPU-hours."]}}